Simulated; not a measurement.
{"formula": "Cu2Si2AsP3", "space_group": "C2", "property": "band gap", "method": {"name": "HSE06, without phonons or spin–orbit coupling", "program": "dft", "known_error": "In our tests HSE06 closed several narrow gaps, of up to 0.3 eV, and an optical one of 0.75 eV. A zero can also be false where the real crystal has a lower symmetry."}, "values": {"band_gap_eV": 0.0}, "structure": {"cell": {"a": 11.664, "b": 5.186, "c": 5.449, "beta": 117.41}, "sites": [["Cu", "4c", 0.1345, 0, 0.8729], ["Si", "4c", 0.1252, 0.4818, 0.3816], ["As", "2a", 0, 0.7518, 0], ["P", "2b", 0, 0.2301, 0.5], ["P", "4c", 0.2494, 0.2357, 0.2558]], "relaxed_in": "r²SCAN", "starting_structure": "a calculated one from the Open Quantum Materials Database"}, "ground_state": {"method": "r²SCAN", "program": "dft", "energy_above_hull_meV_per_atom": 67, "band_gap_eV": 0.0, "magnetic_order": "none"}, "run_times": {"this_property": ["HSE06 single point with band energies (8 atoms, 135 k-points, bands at 11 k-points): 31 s on 16 vCPUs (AMD EPYC)."]}}